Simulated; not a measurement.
{"formula": "MgGaAlS4", "space_group": "Imma", "property": "refractive index and optical absorption", "method": {"name": "r²SCAN by independent particles, moved to HSE06's gap, without excitons, local fields, phonons or spin–orbit coupling", "program": "dft", "known_error": "In our tests on 54 crystals with direct gaps over 1.2 eV, it missed the refractive index measured below the gap by 3% on average, while Abbe numbers were about a quarter too high, and absorption near the edge was often only half the measured."}, "notes": ["The onsets share the error of HSE06's gap. In our tests on 150 semiconductors to which it gave 1 to 4 eV, HSE06 missed the measured gap by 0.3 eV on average, and was up to about 1 eV too narrow in ionic ones.", "The remaining notes are on the crystal's structure and ground state.", "The gap in r²SCAN is typically 20 to 30% too narrow, by our tests."], "caution": "Some of these results are doubtful; see the notes after them.", "structure": {"cell": {"a": 7.135, "b": 7.245, "c": 10.152}, "sites": [["Mg", "4c", 0.25, 0.25, 0.25], ["Ga", "4e", 0, 0.25, 0.6367], ["Al", "4a", 0, 0, 0], ["S", "8h", 0, 0.0083, 0.2361], ["S", "8i", 0.2338, 0.25, 0.0003]], "relaxed_in": "r²SCAN", "starting_structure": "a calculated one from the Alexandria database"}, "values": {"refractive_index_at_long_wavelengths": 2.41, "electronic_permittivity": 5.79, "refractive_index_at_589_nm": 2.56, "refractive_index_at_589_nm_by_polarisation": {"along a": 2.58, "along b": 2.53, "along c": 2.57}, "birefringence_at_long_wavelengths": 0.023, "birefringence_at_589_nm": 0.052, "abbe_number": null, "onset_of_direct_absorption_at_1_per_μm_eV": 2.21, "onset_above_band_gap_eV": 0.32, "onset_of_direct_absorption_at_10_per_μm_eV": 4.03, "direct_absorption_at_589_nm_per_μm": 0.69, "efficiency_of_an_ideal_solar_cell_0.5_μm_thick_by_direct_absorption_percent": 17.5}, "ground_state": {"method": "r²SCAN", "program": "dft", "energy_above_hull_meV_per_atom": 42, "magnetic_order": "none"}, "notes_on_the_results": {"notes": ["Every transition is moved up by 0.56 eV, which makes the least direct gap 1.89 eV, as in HSE06. That is also its band gap.", "The transition across r²SCAN's least direct gap, at Γ, is allowed: its Kane energy 2|p|²/m is 1.01 eV, as a mean over polarisations (3.0 along a, 0.00 along b and 0.00 along c).", "Direct absorption that is under 1 per μm, but can still matter in a thick piece, begins at the least direct gap of 1.89 eV.", "Some polarisation reaches 1 per μm at 1.94 eV, and at 2.37 eV all of them do, a spread of 0.43 eV. By axis, it is first reached at 1.94 eV along a, 2.37 eV along b and 2.23 eV along c.", "Up to 9 eV, the mean ε₂, smoothed by 0.1 eV, has a peak of 12 at 7.7 eV.", "Light of 589 nm lies above the direct gap, so the index there is the real part of a complex one, which we haven't tested and which can change fast with the wavelength. The mean index rises by 0.0556 from 656 to 486 nm, for an Abbe number of 28.0, which doesn't count, since the crystal absorbs at or near those wavelengths.", "Sunlight (AM1.5G) offers 17.2 mA/cm² above the band gap of 1.89 eV, of which a film 500 nm thick on a mirror, with no reflection at its front, absorbs 12.0. With only the radiative loss of a perfect absorber with that gap, a film's efficiency would be 17.5%."]}, "run_times": {"this_property": ["HSE06 single point with band energies (14 atoms, 4×4×4 k-mesh, bands at 1 k-point): 16 s on 16 vCPUs (AMD EPYC).", "r²SCAN single point with independent-particle optics (14 atoms, 4×4×4 k-mesh, 102 bands, k·p interpolation between the k-points): 48 s on 4 vCPUs (AMD EPYC).", "r²SCAN single point with independent-particle optics (14 atoms, 4×4×4 k-mesh, 1 k-point for the optics, 20 empty bands): 12 s on 4 vCPUs (AMD EPYC).", "Together these used 8.3 vCPU-minutes."]}}